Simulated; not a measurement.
{"formula": "Ba2DyNbO6", "space_group": "Fm-3m", "property": "elastic stiffness", "method": {"name": "r²SCAN, from the stresses under strains of about 1% with the atoms relaxed, at 0 K", "program": "our DFT code", "known_error": "In our tests of r²SCAN on semiconductors and insulators without moments, the bulk modulus was typically 6% from the measured one (167 crystals), and the shear modulus 4%, mostly too high (57)."}, "notes": ["The constants are the independent ones, in Voigt's notation.", "The first three moduli are a polycrystal's, as Hill's means of Reuss's and Voigt's bounds, and they give the sound speeds and the Debye temperature. The hydrostatic bulk modulus is a single crystal's, in the limit of zero pressure. The minimum conductivity is Cahill's estimate of what vibrations alone would carry in the same solid fully disordered, at high temperature, and isn't the crystal's.", "An elastically stable crystal can still have unstable vibrations.", "With 4f held in the core, any softening from those electrons' order or their response to a strain is left out. In our tests on 19 such crystals of trivalent lanthanides, eight of them elements, the bulk modulus was typically 4% from the measured one.", "The remaining notes are on the crystal's structure and ground state.", "Dy is calculated as trivalent, with its 4f electrons held in the core, so their moment and levels are left out. Its PAW file is pslibrary's, regenerated with an added f projector that was set by agreement with VASP.", "The gap in r²SCAN is usually too narrow, but the 4f levels that are left out, above all Pr's and Tb's, can really lie inside a wide gap, and make the real one narrower still."], "values": {"bulk_modulus_GPa": 151, "shear_modulus_GPa": 86.6, "young_modulus_GPa": 218, "poisson_ratio": 0.26, "elastically_stable": true, "elastic_constants_GPa": {"C11": 304, "C12": 75.1, "C44": 71.8}, "density_g_per_cm3": 6.86, "hydrostatic_bulk_modulus_GPa": 151, "bulk_modulus_bounds_GPa": [151, 151], "shear_modulus_bounds_GPa": [84.3, 88.8], "universal_anisotropy_index": 0.27, "bulk_over_shear_modulus": 1.75, "young_moduli_along_x_y_z_GPa": [274, 274, 274], "linear_compressibilities_along_x_y_z_per_TPa": [2.2, 2.2, 2.2], "longitudinal_sound_speed_km_per_s": 6.23, "transverse_sound_speed_km_per_s": 3.55, "mean_sound_speed_km_per_s": 3.95, "debye_temperature_K": 475, "minimum_lattice_thermal_conductivity_W_per_m_K": 1.2}, "measured": ["Measured: density 6.89 g/cm³."], "structure": {"cell": {"a": 8.461}, "sites": [["Ba", "8c", 0.25, 0.25, 0.25], ["Dy", "4a", 0, 0, 0], ["Nb", "4b", 0.5, 0.5, 0.5], ["O", "24e", 0.2642, 0, 0]], "relaxed_in": "r²SCAN", "starting_structure": "a calculated one from the Materials Project"}, "ground_state": {"method": "r²SCAN", "program": "our DFT code", "energy_above_hull_meV_per_atom": 0, "magnetic_order_without_4f_moments": "none"}, "run_times": {"this_property": ["Our DFT code, r²SCAN relaxation in a fixed cell for the elastic constants, 2 runs (10 atoms, 5×5×5 k-mesh, 4 steps): 20 s each on 4 vCPUs (AMD EPYC)."]}}